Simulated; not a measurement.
{"formula": "MgNiSb", "space_group": "F-43m", "property": "phonon spectrum", "method": {"name": "harmonic phonons by finite displacements in r²SCAN", "program": "The DFT code for the forces and phonopy 4.13 for the interpolation, with our own scripts for the force constants and sums", "known_error": "In our tests on crystals that r²SCAN makes metals without moments, the entropy at 298 K was typically 2% from the measured one and at worst 13% too low (13 crystals), the highest optical frequency at Γ, without any longitudinal shift, typically 4% and at worst 14% (14), and the zone's boundary wasn't tested."}, "notes": ["The force constants are from frozen waves at 6 distinct wavevectors, on a superlattice that is at least 12 Å across.", "The electrons are smeared by 0.15 eV, which weakens any anomaly that comes from the Fermi surface.", "The sums over the modes are given whether or not the crystal survives to each temperature, and leave out anharmonicity, thermal expansion and the electrons' part.", "The k-points can move a metal's low modes far: in our tests a denser mesh raised one by half in one metal, and made a large imaginary one real in another.", "An instability that the Fermi surface causes between the calculated wavevectors could be missed, as could a weak one to a uniform strain.", "The Debye temperature is that of a Debye spectrum with the same mean frequency, and can lie far from the usual one, which rests on the sound waves.", "The dispersion's lines are in the reciprocal axes of the conventional cell, and run from Γ up to the wave that doubles the primitive cell. A point with * is interpolated, which is least sure for the lowest branches, and can make a real mode imaginary.", "The values leave out spin–orbit coupling."], "structure": {"cell": {"a": 6.033}, "sites": [["Mg", "4a", 0, 0, 0], ["Ni", "4c", 0.25, 0.25, 0.25], ["Sb", "4b", 0.5, 0.5, 0.5]], "relaxed_in": "r²SCAN", "starting_structure": "a calculated one from the Materials Project"}, "values": {"has_imaginary_modes": false, "highest_frequency_cm-1": 267, "optical_frequencies_at_gamma_cm-1": [176, 176, 176, 255, 255, 255], "frequencies_at_zone_boundary_cm-1": {"L": [95, 95, 150, 166, 166, 186, 257, 257, 259], "X": [117, 117, 117, 144, 144, 190, 253, 264, 264]}, "dispersion_cm-1": {"(ζ, 0, 0)": {"ζ = 0": [0, 0, 0, 176, 176, 176, 255, 255, 255], "ζ = 1/4*": [40, 40, 69, 174, 174, 176, 253, 256, 256], "ζ = 1/2": [75, 75, 118, 166, 166, 175, 251, 260, 260], "ζ = 3/4*": [102, 102, 124, 154, 154, 183, 252, 263, 263], "ζ = 1": [117, 117, 117, 144, 144, 190, 253, 264, 264]}, "(ζ, ζ, 0)": {"ζ = 0": [0, 0, 0, 176, 176, 176, 255, 255, 255], "ζ = 1/4*": [55, 55, 93, 171, 173, 174, 254, 254, 258], "ζ = 1/2": [97, 98, 131, 161, 166, 173, 253, 256, 264], "ζ = 3/4*": [117, 121, 124, 145, 155, 186, 254, 262, 265], "ζ = 1": [117, 117, 117, 144, 144, 190, 253, 264, 264]}, "(ζ, ζ, ζ)": {"ζ = 0": [0, 0, 0, 176, 176, 176, 255, 255, 255], "ζ = 1/8*": [35, 35, 61, 175, 175, 175, 255, 255, 255], "ζ = 1/4*": [64, 64, 110, 171, 171, 174, 256, 256, 257], "ζ = 3/8*": [86, 86, 141, 167, 167, 180, 256, 256, 259], "ζ = 1/2": [95, 95, 150, 166, 166, 186, 257, 257, 259]}}, "density_of_states": {"bin_width_cm-1": 20, "percent_of_modes": [0, 0, 1, 3, 7, 13, 9, 10, 18, 6, 0, 0, 20, 13]}, "mean_frequency_cm-1": 177, "mean_frequency_by_element_cm-1": {"Mg": 237, "Ni": 167, "Sb": 128}, "debye_temperature_of_the_mean_frequency_K": 340, "widest_gap_cm-1": 61, "branch_groups": [{"branches": 6, "range_cm-1": [0, 190], "kinetic_energy_percent": {"Sb": 48, "Ni": 43}}, {"branches": 3, "range_cm-1": [251, 267], "kinetic_energy_percent": {"Mg": 82, "Ni": 14}}], "zero_point_energy_meV_per_atom": 33.0, "vibrational_free_energy_meV_per_atom": {"50 K": 33, "100 K": 30, "200 K": 13, "298 K": -15, "600 K": -143, "1000 K": -372}, "vibrational_entropy_J_per_K_mol_atoms": {"50 K": 2.4, "100 K": 9.6, "200 K": 22.6, "298 K": 31.6, "600 K": 48.4, "1000 K": 61.0}, "isochoric_heat_capacity_J_per_K_mol_atoms": {"50 K": 6.0, "100 K": 15.0, "200 K": 21.6, "298 K": 23.3, "600 K": 24.5, "1000 K": 24.8}, "isochoric_specific_heat_at_298_K_J_per_g_K": 0.342, "mean_on_site_force_constant_N_per_m": {"Mg": 84, "Ni": 104, "Sb": 129}, "rms_displacement_along_one_axis_at_298_K_Å": {"Mg": 0.091, "Ni": 0.082, "Sb": 0.073}, "rms_displacement_along_one_axis_at_0_K_Å": {"Mg": 0.057, "Ni": 0.044, "Sb": 0.035}}, "ground_state": {"method": "r²SCAN", "program": "dft", "energy_above_hull_meV_per_atom": 0, "magnetic_order": "none"}, "notes_on_the_results": {"notes": ["The zone's boundary is listed only where a wave doubles the cell. The softest mode there has 59% of its kinetic energy on Sb and 35% on Ni, and moves the atoms mostly across the wavevector. Ni moves furthest."]}, "run_times": {"this_property": ["r²SCAN single point (3 atoms, 3,456 k-points): 8 s on 4 vCPUs (AMD EPYC).", "r²SCAN single point, 14 runs: from 21 s (3 atoms, 3,456 k-points) to 68 s (12 atoms, 864 k-points) on 16 vCPUs, summing to 11 min.", "phonopy, phonon spectrum and thermal properties from given force constants (3 atoms): 2 s on 4 vCPUs (AMD EPYC).", "phonopy, phonon density of states from given force constants (3 atoms): 2 s on 4 vCPUs (AMD EPYC).", "phonopy, phonon dispersion from given force constants (3 atoms): 2 s on 4 vCPUs (AMD EPYC).", "Together these used 2.9 vCPU-hours."]}}